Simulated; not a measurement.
{"formula": "Hf4GaC2", "space_group": "Cmcm", "property": "optical response and colour of a metal", "method": {"name": "r²SCAN", "program": "dft", "known_error": "In our tests on 21 metals, its reflectance near 633 nm missed the measured one by 4 percentage points in the median, but by 19 to 28 in copper, TiN and AuAl₂, and in an earlier test by 38 in VN."}, "notes": ["The spectrum is that of independent particles, without local fields or spin–orbit coupling. The free electrons' damping isn't calculated, but taken as 0.1 eV. The transitions between bands are smeared by 0.1 eV, and their lifetimes, which would smooth peaks and dips, are left out.", "A reflectance is a flat surface's at normal incidence, and the colour is that of its mirror reflection in daylight. They and ε are means over polarisations. The film is free-standing and has that mean ε, and the sunlight is AM1.5G. The sphere is far smaller than the wavelength, and a value for a range is a mean over photon energy.", "The lowest plasmon is taken as the first energy at which ε₁ rises through zero with an ε₂ under 2, or under 5 if that zero is sharp. The strongest peak of energy loss can lie far higher. Over 8 eV ε₁ often grazes zero, so the plasmon can be many eV wide, and another zero could have counted. Its energy hasn't been tested against measurement."], "values": {"unscreened_plasma_energy_of_free_electrons_eV": 3.68, "least_unscreened_plasma_energy_over_polarisations_eV": 2.69, "polarisation_of_plasmon_and_onset": "along a", "lowest_plasmon_eV": 19.22, "interband_onset_eV": null, "reflectance_percent": {"450 nm": 42, "550 nm": 42, "633 nm": 43, "650 nm": 43}, "permittivity_at_633_nm": {"ε1": 5.3, "ε2": 14}, "interband_ε2": {"0.5 eV": 24, "0.75 eV": 29, "1 eV": 23, "1.25 eV": 17, "1.5 eV": 15, "2 eV": 14, "3 eV": 14, "5 eV": 8.1}, "colour_CIELAB": {"L*": 71, "a*": 1, "b*": 0, "C*": 1}, "sunlight_absorbed_by_an_opaque_piece_percent": 52, "daylight_through_a_10_nm_film_percent": 33, "width_of_hyperbolic_range_eV": 0.0, "absorption_of_a_small_sphere_in_water_um2_per_um3": {"400 to 700 nm": 14, "700 to 1350 nm": 7.3}, "mean_interband_ε2_from_800_to_2500_nm": 22}, "structure": {"cell": {"a": 3.371, "b": 11.184, "c": 11.676}, "sites": [["Hf", "4a", 0, 0, 0], ["Hf", "4c", 0, 0.4223, 0.25], ["Hf", "8f", 0, 0.2616, 0.6074], ["Ga", "4c", 0, 0.1097, 0.25], ["C", "8f", 0, 0.3642, 0.0597]], "relaxed_in": "r²SCAN", "starting_structure": "a calculated one from the Alexandria database"}, "ground_state": {"method": "r²SCAN", "program": "dft", "energy_above_hull_meV_per_atom": 35, "magnetic_order": "none"}, "notes_on_the_results": {"notes": ["The free electrons' plasma energy is 3.68 eV (4.8 along a, 3.3 along b and 2.7 along c). The plasmon is given for light polarised along a, where the crystal conducts best. That polarisation's ε₁ first rises through zero at 1.49 eV, but with an ε₂ of 15 that is too damped to count as a plasmon. The lowest zero that is sharp, or has little loss, is the plasmon at 19.22 eV.", "For light polarised along a, the ε₂ of the transitions between bands is already over 1 at 0.3 eV, the lowest energy that is looked at, so no onset is given. A clear window, in which it stays under 1 just above the plasmon, is looked for only where the plasmon lies under 5 eV.", "At 633 nm, depending on the polarisation, it reflects 46% along a, 38% along b and 43% along c, a contrast of 7 points by the unrounded values.", "The absorption of a small sphere of it in water has no strong, clear peak between 0.5 and 5 eV, but rises to 51 μm² per μm³ by 5 eV. The sphere's plasmon needs ε₁ near −3.5 and a small ε₂.", "From 6.93 eV to 8 eV, the highest that is looked at, ε₁ is negative for one polarisation and positive for another, and that is the widest of several such stretches. But to count as hyperbolic it has to be larger in size than ε₂ in both, and no such range is 0.05 eV wide. Within that stretch it comes nearest at 7.60 eV, where ε is 0.89 + 7.4i along a, −0.58 + 6.2i along b and −0.05 + 8.0i along c."]}, "run_times": {"this_property": ["r²SCAN single point with independent-particle optics (14 atoms, 324 k-points, 235 bands, k·p interpolation between the k-points): 5.2 min on 4 vCPUs (AMD EPYC)."]}}